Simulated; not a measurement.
{"formula": "Sr3In4Pb", "space_group": "Cmcm", "property": "Bader charges", "method": {"name": "r²SCAN, with Bader's analysis of the density", "program": "our DFT code", "known_error": "In our tests on over 100 crystals, our DFT code's and VASP's mean charges of an element differed by 0.01 e in the median, and by about 0.3 e at most, in perchlorates, where our DFT code's match a calculation with all the electrons."}, "notes": ["A Bader charge is not an oxidation state: in a salt it's usually smaller, and in an alloy it also counts how the atoms share the space.", "Our own script averages the atoms' charges, and gives any maximum of the density on a bond between two like atoms of a non-metal or metalloid to those atoms.", "Electrons between the atoms, as in an electride, count as an atom's unless the density has a maximum there.", "The values leave out spin–orbit coupling."], "values": {"mean_charges_e": {"Sr": 1.34, "In": -0.63, "Pb": -1.48}, "mean_basin_volumes_Å3": {"Sr": 22.5, "In": 33.8, "Pb": 50.2}}, "structure": {"cell": {"a": 5.126, "b": 11.876, "c": 16.624}, "sites": [["Sr", "4c", 0, 0.1365, 0.25], ["Sr", "8f", 0, 0.4071, 0.1079], ["In", "8f", 0, 0.115, 0.0347], ["In", "8f", 0, 0.2941, 0.5968], ["Pb", "4c", 0, 0.8438, 0.25]], "relaxed_in": "r²SCAN", "starting_structure": "a calculated one from the Materials Project"}, "ground_state": {"method": "r²SCAN", "program": "our DFT code", "energy_above_hull_meV_per_atom": 14, "magnetic_order": "none"}, "run_times": {"this_property": ["Our DFT code, r²SCAN single point with Bader charges (16 atoms, 225 k-points): 24 s on 16 vCPUs (AMD EPYC)."]}}